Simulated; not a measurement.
{"formula": "BaZnPF", "space_group": "P4/nmm", "property": "point defect", "of": {"defect": "Zn on Ba's site"}, "method": {"name": "HSE06 supercell at one k-point, with the atoms held where r²SCAN left them after a search in PBEsol, and corrected for its size", "program": "VASP 6.6.1, with our DFT code for the band gap and the permittivities, and pydefect 0.10.1 for the correction"}, "notes": ["Charges from +2 to −2 were calculated, in a supercell of 64 atoms whose images lie 11.7 Å apart. There, at one mean-value k-point, away from Γ, VASP relaxed 17 defect structures with PBEsol, and then, with r²SCAN, the best at each charge that the defect held. A relaxation stops, often at its first step in the second functional, once it is predicted to gain under 4 meV more in the first or 8 meV in the second, and that gain is counted. One that runs out of steps may have up to 50 meV left. The size correction (after Kumagai and Oba) uses a static permittivity of 12.8 to 17.4 by axis.", "An electron that might trap itself beside it wasn't sought. Only the nearest neighbours are listed, so longer bonds may be left out."], "structure": {"origin_choice": 2, "cell": {"a": 4.141, "c": 9.497}, "sites": [["Ba", "2c", 0.25, 0.25, 0.3312], ["Zn", "2a", 0.75, 0.25, 0], ["P", "2c", 0.25, 0.25, 0.8531], ["F", "2b", 0.75, 0.25, 0.5]], "relaxed_in": "r²SCAN", "starting_structure": "a measured one from the Crystallography Open Database"}, "values": {"host_band_gap_eV": 1.23, "stable_charges": [0], "transition_levels": []}, "ground_state": {"method": "r²SCAN", "program": "our DFT code", "energy_above_hull_meV_per_atom": 0, "magnetic_order": "none"}, "notes_on_the_results": {"notes": ["VASP then ran HSE06 on three of the defect's structures and on the perfect cell, with the atoms held. Those are the states that were stable in r²SCAN or might become so, and the hybrid hasn't tested any other charge. The valence-band top is the perfect cell's highest level, moved by r²SCAN's step from its k-point to the true top, and the gap of 1.2 eV is HSE06's by our DFT code.", "The defect is neutral at every Fermi level, with no level found in the gap. No positive state was found to be stable in the gap. No negative state was found to be stable in the gap (though the crossing (0/−2) lies only 0.04 eV inside the conduction band).", "Counting from the valence-band top, the study from r²SCAN's energies, in the same gap, has no level in the gap.", "At a charge of 0, it has 1 F at 2.06 Å and 2 P at 2.36 Å, where Ba had 4 F at 2.62 Å and 4 P at 3.41 Å (of which 2 P are now 4.09 to 4.12 Å away and 3 F are now 3.37 to 4.18 Å away), and lies 1.4 Å off the site.", "The remaining notes are on the crystal's structure and ground state.", "At its size, the gap in r²SCAN is typically 20 to 40% too narrow, by our tests, and can be under half the real one."], "on_the_method": {"known_error": "This sort of defect wasn't checked systematically, but donors' levels deeper than 0.1 eV were 0.3 eV from measured ones on average, and anion vacancies' 0.5 eV."}}, "run_times": {"this_property": ["Our DFT code, r²SCAN single point (8 atoms, 64 k-points): 8 s on 4 vCPUs (AMD EPYC).", "Our DFT code, HSE06 single point (8 atoms, 147 k-points): 25 s on 16 vCPUs (Intel Xeon).", "Our DFT code, r²SCAN single point with band energies (8 atoms, 147 k-points, bands at 4 k-points): 6 s on 4 vCPUs (Intel Xeon).", "Our DFT code, r²SCAN DFPT Γ-point phonons, permittivity and Born charges with their ground state (8 atoms, 256 k-points, further k-points of its own for the field's response): 48 s on 16 vCPUs (AMD EPYC).", "pydefect, finite-size charge corrections, 19 runs: 2 to 4 s each on 4 vCPUs, summing to 42 s.", "Its runs, timed or not, include those on the perfect crystal, and the semilocal search for the defect's structures."]}}